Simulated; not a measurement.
{"formula": "Cu3P4S3Br3", "space_group": "Pnma", "property": "doping limits", "method": {"name": "r²SCAN supercells of the charged native defects, at one k-point, corrected for their size, and set against HSE06's band edges", "program": "VASP 6.6.1, with our DFT code for the band edges and the permittivity, and pydefect 0.10.1 for the correction", "known_error": "Where two crystals' limits differed by 0.75 eV or more, the one with the lower value had reached the higher measured carrier density in 26 of 26 p-type pairs, mostly against three oxides, and 36 of 47 n-type ones, and in wide gaps the limits can be too hopeful by 0.7 eV or more."}, "notes": ["A limit is the Fermi level at which the first of these native defects costs nothing, and says nothing of whether a dopant dissolves or is shallow. The growth may be as rich in Br as the element is at 0 K, and isn't limited by the hot gas.", "The remaining notes are on the crystal's structure and ground state.", "r²SCAN binds monovalent Cu in halides too weakly against divalent Cu and the metal, by 0.3 to 0.5 eV for each Cu atom in our tests against measurement. So it makes the real CuCl, CuBr and CuI unstable, and halides with less Cu too stable.", "r²SCAN puts Cu's and Ag's filled d levels too high, so such a compound's gap is typically 0.6 to 1.1 eV too narrow, and can close."], "values": {"host_band_gap_eV": 2.71, "p_type_limit_above_valence_band_eV": -0.35, "n_type_limit_below_conduction_band_eV": 1.49, "growth_for_these_limits": "the only one that competing phases leave"}, "structure": {"cell": {"a": 18.899, "b": 9.852, "c": 6.611}, "sites": [["Cu", "4c", 0.1335, 0.25, -0.0224], ["Cu", "8d", 0.1843, 0.0172, 0.4688], ["P", "4c", 0.0232, 0.25, 0.8982], ["P", "4c", 0.3508, 0.25, 0.5622], ["P", "8d", 0.1147, 0.6345, 0.3373], ["S", "4c", 0.4415, 0.25, 0.3818], ["S", "8d", 0.0086, 0.5856, 0.2837], ["Br", "4c", 0.1566, 0.25, 0.3414], ["Br", "8d", 0.1959, 0.0488, 0.836]], "relaxed_in": "r²SCAN", "starting_structure": "a calculated one from the Materials Project"}, "ground_state": {"method": "r²SCAN", "program": "our DFT code", "energy_above_hull_meV_per_atom": 14, "magnetic_order": "none"}, "notes_on_the_results": {"notes": ["The limits are from vacancies of Cu, P, S and Br; the vacancy of a whole P₄S₃ group; interstitial Cu, P, S and Br; the antisites Cu on P, Cu on S, Cu on Br, P on Cu, P on S, P on Br, S on Cu, S on P, S on Br, Br on Cu, Br on P and Br on S. Net charges are in brackets, with any spin. The elements' usual charges are no guide here, so each is taken with its electrons paired at growing charges of both signs, up to one that is too great for it, and beyond 4 only as far as its ions' full charges lead. Unpaired electrons are tried where one of those states has a level for them. A listed state needn't be the defect's stable one anywhere in the gap, and at a high charge may include carriers that the host traps beside it. A defect that rebuilds its bonds in a way that wasn't calculated may cost less, which would make a limit too hopeful. No group was calculated as an interstitial. The supercell has 104 atoms, and its images lie 11.9 Å apart. There, at one mean-value k-point, away from Γ, VASP relaxed 370 defect structures with PBEsol, and then, with r²SCAN, each defect's best at each charge that it held. A relaxation stops, often at its first step in the second functional, once it is predicted to gain under 4 meV more in the first or 8 meV in the second, and that gain is counted. One that runs out of steps may have up to 50 meV left. The size correction (after Kumagai and Oba) uses a static permittivity of 5.8 to 7.4 by axis.", "Aligned by the mean electrostatic potential, HSE06's valence-band top lies 0.71 eV below r²SCAN's, and its conduction-band bottom 0.27 eV above r²SCAN's, whose gap is 1.73 eV with the supercell's settings. HSE06 can make a gap this wide too narrow, and both limits too hopeful. In our tests the limits were up to 0.7 eV too hopeful in main-group oxides and nitrides, and the gaps fell shortest in salts, while those of titanates and a tantalate were about right. The chemical potentials are bounded by the crystal's competing phases, calculated in our DFT code with r²SCAN at 0 K. Any lower form of its own formula is ignored. These energies put the crystal 14 meV per atom above its competing phases of other formulas, which is within the functional's error, so it is taken as level with them, which narrows the chemical potentials' range or fixes them.", "p-type limit: −0.35 eV, counted from the valence-band top into the gap, and so inside the band. Only with the Fermi level there would interstitial Cu (+) cost nothing. In a gap this wide, the error in that edge leaves it open whether p-type doping is hindered. This is with chemical potentials, counted from the elements at 0 K, of −0.29 eV for Cu, −0.12 eV for P, −0.50 eV for S and −0.54 eV for Br, in equilibrium with solid Cu₃Br₄ from OQMD, solid Cu₂P₇ from the Materials Project, solid Cu₃PS₄ from the Materials Project and solid Cu₇P₁₂S₉Br₇ from OQMD. The limit depends on how stable solid Cu₃Br₄ and solid Cu₇P₁₂S₉Br₇ really are, for which only a predicted structure was used.", "In that growth, with the Fermi level at the valence-band top, the formation energies, in the order in which the donors would pin it, are 0.35 eV for interstitial Cu (+), 0.98 eV for Cu on Br (2+), 0.56 eV for Br on S (+), 0.57 eV for S on P (+), 0.62 eV for S on Br (+), 0.64 eV for the Br vacancy (+), 1.60 eV for P on Cu (2+), 1.10 eV for interstitial P (+), 1.27 eV for Cu on S (+), 1.68 eV for Br on Cu (+, spin 1/2), 1.87 eV for P on Cu (+, spin 1/2), 2.07 eV for P on Br (+, spin 1/2), 4.18 eV for Br on P (2+), 2.48 eV for interstitial Br (+), 2.76 eV for the P vacancy (+), 2.85 eV for S on Cu (+) and 3.70 eV for Br on P (+, spin 1/2). Where a defect costs more at a greater charge, by these energies it never takes that charge with the Fermi level in the gap. Interstitial Cu (+) has 3 P at 2.34 to 2.39 Å and 1 Br at 2.65 Å, and one Br atom has moved 0.9 Å towards it.", "n-type limit: 1.49 eV, counted from the conduction-band bottom into the gap. With the Fermi level there, the Cu vacancy (−) costs nothing. This is in the same growth. The limit depends on how stable solid Cu₃Br₄ and solid Cu₇P₁₂S₉Br₇ really are, for which only a predicted structure was used.", "In that growth, with the Fermi level at the conduction-band bottom, the formation energies, in the order in which the acceptors would pin it, are −1.49 eV for the Cu vacancy (−), −1.37 eV for Br on Cu (2−), −0.61 eV for P on S (−), −0.46 eV for S on Br (−), −0.36 eV for interstitial Br (−), −0.61 eV for Br on P (2−), −0.27 eV for S on P (−), −0.26 eV for the P vacancy (−), −0.67 eV for the P vacancy (3−), −0.44 eV for Cu on P (2−), −0.22 eV for Br on Cu (−, spin 1/2), −0.41 eV for interstitial S (2−), −0.17 eV for S on Cu (−), −0.31 eV for the P vacancy (2−, spin 1/2), −0.14 eV for P on Br (2−), −0.07 eV for Br on S (−), 0.17 eV for S on P (5−, spin 1), 0.14 eV for the S vacancy (2−), 0.22 eV for Cu on S (2−, spin 1/2), 0.37 eV for Cu on S (3−), 0.27 eV for interstitial P (−), 0.53 eV for S on Cu (2−, spin 1/2), 0.92 eV for interstitial P (3−), 0.69 eV for P on Cu (2−), 0.35 eV for the S vacancy (−, spin 1/2), 0.36 eV for P on Br (−, spin 1/2), 1.12 eV for S on Cu (3−), 1.13 eV for Br on S (3−), 0.43 eV for Cu on S (−), 1.83 eV for Cu on Br (4−), 0.94 eV for interstitial P (2−, spin 1/2), 0.48 eV for Br on P (−, spin 1/2), 0.57 eV for Cu on P (−, spin 1/2), 1.79 eV for Br on P (3−, spin 1/2), 1.92 eV for S on P (3−), 2.67 eV for Br on P (4−), 2.08 eV for the Br vacancy (3−), 2.10 eV for Cu on Br (3−, spin 1/2), 1.57 eV for the Br vacancy (2−, spin 1/2), 0.80 eV for interstitial S (−, spin 1/2), 1.64 eV for S on P (2−, spin 1/2), 2.17 eV for Cu on Br (2−), 1.38 eV for P on Cu (−, spin 1/2), 1.51 eV for interstitial Cu (−), 1.65 eV for the Br vacancy (−) and 2.63 eV for Cu on Br (−, spin 1/2). Where a defect costs more at a greater charge, by these energies it never takes that charge with the Fermi level in the gap. For a lower form of interstitial P (3−), P on Cu (4−) and a lower form of Br on P (4−) there is only a rough estimate from PBEsol, by which each would pin the Fermi level later. Around the Cu vacancy (−), its nearest P (at first 2.17 Å away) moves by under 0.05 Å on average, and its 3 nearest Br (at first 2.46 to 2.51 Å away) move about 0.05 Å outwards.", "The Cu vacancy (+), the P vacancy (3+), the P vacancy (2+), the S vacancy (2+), the S vacancy (+), the Br vacancy (3+), the Br vacancy (2+), the P₄S₃ vacancy (2+), the P₄S₃ vacancy (+), interstitial Cu (3+), interstitial Cu (2+), interstitial P (3+), interstitial P (2+), interstitial S (2+), interstitial S (+), interstitial Br (3+), interstitial Br (2+), Cu on P (2+), Cu on P (+), Cu on S (3+), Cu on S (2+), Cu on Br (4+), Cu on Br (3+), P on Cu (4+), P on Cu (3+), P on S (+), P on Br (2+), S on Cu (3+), S on Cu (2+), S on P (3+), S on P (2+), S on Br (3+), S on Br (2+), Br on Cu (2+), Br on P (4+), Br on P (3+), Br on S (3+) and Br on S (2+) are left out, since each doesn't hold that charge here, and takes electrons from the valence band or from distant atoms. The Cu vacancy (3−), the Cu vacancy (2−), the P vacancy (5−), the P vacancy (4−), the S vacancy (4−), the S vacancy (3−), the P₄S₃ vacancy (2−), the P₄S₃ vacancy (−), interstitial Cu (3−), interstitial Cu (2−), interstitial S (4−), interstitial S (3−), interstitial Br (3−), interstitial Br (2−), Cu on P (4−), Cu on P (3−), P on S (3−), P on S (2−), P on Br (4−), P on Br (3−), S on P (4−), S on Br (3−), S on Br (2−), Br on Cu (4−), Br on Cu (3−), Br on P (6−), Br on P (5−) and Br on S (2−) are left out, since each doesn't hold that charge here, and gives electrons to the conduction band or to distant atoms. Whether a defect holds a charge was tested only in PBEsol or r²SCAN, so a state that is left out might be held with the Fermi level between r²SCAN's band edge and HSE06's. The p-type limit lies beyond r²SCAN's own band edge, so such a state could pin the Fermi level sooner. A hole or an electron in a wide orbital that is made of a band's own states is taken to move with that band's edge from r²SCAN to HSE06. The formation energies above include that change, which is 1.42 eV for the P vacancy (+), 1.42 eV for interstitial Br (+), 0.71 eV for P on Br (+, spin 1/2), 1.42 eV for S on Cu (+), 0.71 eV for Br on Cu (+, spin 1/2), 1.42 eV for Br on P (2+), 0.71 eV for Br on P (+, spin 1/2), 0.53 eV for the Br vacancy (3−), 0.53 eV for S on Cu (3−), 0.27 eV for S on P (5−, spin 1), 0.53 eV for Br on P (4−) and 0.53 eV for Br on S (3−)."]}, "run_times": {"this_property": ["Our DFT code, r²SCAN single point (52 atoms, 8 k-points): 27 s on 4 vCPUs (AMD EPYC).", "Our DFT code, HSE06 single point with band energies (52 atoms, 4 k-points, bands at 1 k-point): 3.5 min on 32 vCPUs (AMD EPYC).", "Our DFT code, r²SCAN single point with band energies (52 atoms, 30 k-points, bands at 4 k-points): 26 s on 16 vCPUs (AMD EPYC).", "Our DFT code, r²SCAN DFPT Γ-point phonons, permittivity and Born charges with their ground state (52 atoms, 12 k-points, further k-points of its own for the field's response): 5.8 min on 16 vCPUs (AMD EPYC).", "pydefect, finite-size charge corrections, 434 runs: 2 to 6 s each on 4 vCPUs, summing to 17 min.", "Its runs, timed or not, include those on the perfect crystal, and any on an element, but not those behind its hull of competing phases."]}}